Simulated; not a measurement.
{"formula": "SrMgPt", "space_group": "Pnma", "property": "electric field gradients and quadrupole couplings", "method": {"name": "r²SCAN", "program": "dft", "known_error": "These runs use's own PAW data, which differ from the ground state's."}, "notes": ["The gradients are for atoms at rest. Vzz is the tensor's principal value of largest size. A coupling is the size of eQVzz/h, for the isotope's tabulated quadrupole moment Q (Stone, IAEA, INDC(NDS)-0833, 2021).", "Spin–orbit coupling is left out, which can move the gradients at and beside Pt. In our tests it moved some heavy elements' by next to nothing, and Bi's in Bi₂Se₃ by over half.", "We haven't compared a gradient at Pt with measurement, so the known error doesn't cover it."], "caution": "Some of these results are doubtful; see the notes after them.", "structure": {"cell": {"a": 7.572, "b": 4.431, "c": 8.594}, "sites": [["Sr", "4c", 0.0278, 0.25, 0.1778], ["Mg", "4c", 0.1364, 0.25, 0.5617], ["Pt", "4c", 0.2806, 0.25, 0.8829]], "relaxed_in": "r²SCAN", "starting_structure": "a calculated one from the Materials Project"}, "values": {"sites": {"Sr": {"Vzz_1e21_V_per_m2": 3.21, "asymmetry": 0.27, "isotope": "87Sr", "quadrupole_coupling_size_MHz": 23.7, "highest_NQR_line_MHz": 3.92}, "Mg": {"Vzz_1e21_V_per_m2": 0.08, "asymmetry": 0.29, "isotope": "25Mg", "quadrupole_coupling_size_MHz": 0.382, "highest_NQR_line_MHz": 0.113}, "Pt": {"Vzz_1e21_V_per_m2": -13.7, "asymmetry": 0.69, "Vzz_axis": "towards a neighbouring Mg"}}}, "ground_state": {"method": "r²SCAN", "program": "dft", "energy_above_hull_meV_per_atom": 0, "magnetic_order": "none"}, "notes_on_the_results": {"notes": ["By Löwdin's projections in the DFT code, Pt's d orbitals hold 9.36 electrons, and dxy + dx²−y² − (dxz + dyz)/2 − dz² is −0.01, with z along the axis of Vzz. These counts move charge from anions to cations, so they compare only between sites with like neighbours, and to about 0.03 electron. A positive imbalance makes Vzz more positive, but uneven p orbitals, which aren't counted, often outweigh it.", "The gradient at Pt is what is left of large parts that cancel.", "At Sr and Mg, a coarser mesh of k-points may change the gradient by up to a quarter, or by 0.04 × 10²¹ V/m² where it is small."]}, "run_times": {"this_property": ["r²SCAN single point with electric field gradients (12 atoms, 660 k-points): 2.3 min on 4 vCPUs (Intel Xeon).", "r²SCAN single point with electric field gradients on a coarser k-mesh as a check (12 atoms, 320 k-points): 79 s on 4 vCPUs (Intel Xeon).", "r²SCAN single point (12 atoms, 320 k-points): 14 s on 16 vCPUs (AMD EPYC).", "Together these used 18 vCPU-minutes."]}}